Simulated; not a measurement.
{"formula": "CsCmSe2", "space_group": "R-3m", "property": "band gap", "method": {"name": "HSE06, without phonons or spin–orbit coupling, but for the values that name the coupling", "program": "dft", "known_error": "We have no test on such magnets, and in our tests on four magnetic dioxides of actinides HSE06 missed the measured gap by 0.3 eV on average."}, "notes": ["Whether the gap is direct is judged in the zone of the magnetic cell, which is twice as large as the crystal's primitive cell and folds its bands.", "That is with the moments along c, and is only an estimate, since a magnet's band edges may be other states in the two methods.", "The remaining notes are on the crystal's structure and ground state.", "Nearly all the compounds of Cm from which the hull is built are copies of like elements' compounds, so a missing competing phase is likelier than usual.", "r²SCAN+rVV10 can choose the wrong magnetic order, or give one to a crystal that really has none."], "structure": {"cell": {"a": 4.298, "c": 24.989}, "sites": [["Cs", "3a", 0, 0, 0], ["Cm", "3b", 0, 0, 0.5], ["Se", "6c", 0, 0, 0.2299]], "relaxed_in": "r²SCAN+rVV10", "starting_structure": "a guess, made by putting other elements into another crystal's structure, with its cell estimated from like compounds, by learned potentials and a fit to DFT's volumes"}, "values": {"band_gap_eV": 2.59, "gap_type": "indirect", "least_direct_gap_eV": 2.67, "band_gap_with_spin_orbit_eV": 2.45}, "ground_state": {"method": "r²SCAN+rVV10", "program": "dft", "energy_above_hull_meV_per_atom": 0, "band_gap_eV": 2.1, "band_gap_with_spin_orbit_eV": 1.96, "magnetic_order": "antiferromagnetic"}, "notes_on_the_results": {"notes": ["The gap with spin–orbit coupling is HSE06's, less the 0.14 eV that the coupling takes from the gap in r²SCAN+rVV10 on this structure."]}, "run_times": {"this_property": ["HSE06 single point with band energies (8 atoms, 30 k-points, bands at 5 k-points, spin-polarised): 4.8 min on 16 vCPUs (Intel Xeon).", "PBEsol+U single point (8 atoms, 10 k-points, spin-polarised): 9 s on 4 vCPUs (Intel Xeon).", "HSE06 single point (8 atoms, 30 k-points, spin-polarised): 3.0 min on 16 vCPUs (Intel Xeon).", "Together these used 2.1 vCPU-hours."]}}